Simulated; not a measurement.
{"formula": "Se", "space_group": "P3_121", "property": "point defect", "of": {"defect": "Se vacancy"}, "method": {"name": "DD-RSH-CAM supercell at one k-point, with the atoms held where r²SCAN+rVV10 left them after a search in PBEsol, and corrected for its size", "program": "VASP 6.6.1, with our DFT code for the band gap and the permittivities, and pydefect 0.10.1 for the correction", "known_error": "This sort of defect wasn't checked systematically, but donors' levels deeper than 0.1 eV were 0.4 eV from measured ones on average, and anion vacancies' 0.2 eV."}, "notes": ["Charges from +2 to −2 were calculated, in a supercell of 54 atoms whose images lie 12.5 Å apart. There, at one mean-value k-point, away from Γ, VASP relaxed 16 defect structures with PBEsol, and then, with r²SCAN+rVV10, the best at each charge that the defect held. A relaxation stops, often at its first step in the second functional, once it is predicted to gain under 4 meV more in the first or 8 meV in the second, and that gain is counted. One that runs out of steps may have up to 50 meV left. The size correction (after Kumagai and Oba) uses a static permittivity of 9.9 to 15.6 by axis."], "caution": "Some of these results are doubtful; see the notes after them.", "values": {"host_band_gap_eV": 1.62, "stable_charges": null, "transition_levels": [{"charges": "+2/+1", "above_valence_band_eV": 0.09, "below_conduction_band_eV": 1.53}, {"charges": "+1/-1", "above_valence_band_eV": null, "below_conduction_band_eV": null}, {"charges": "-1/-2", "above_valence_band_eV": 1.29, "below_conduction_band_eV": 0.33}]}, "structure": {"cell": {"a": 4.299, "c": 5.036}, "sites": [["Se", "3a", 0.2282, 0, "1/3"]], "relaxed_in": "r²SCAN+rVV10", "starting_structure": "a measured one from the Crystallography Open Database"}, "ground_state": {"method": "r²SCAN+rVV10", "program": "our DFT code", "energy_above_hull_meV_per_atom": 0, "magnetic_order": "none"}, "notes_on_the_results": {"notes": ["From another starting structure this defect rearranged the whole cell, so a lower form exists, its energies are upper limits, and its levels may be wrong.", "VASP then ran DD-RSH-CAM on five of the defect's structures and on the perfect cell, with the atoms held. Those are the states that were stable in r²SCAN or might become so, and the hybrid hasn't tested any other charge. The valence-band top is the perfect cell's highest level, moved by r²SCAN's step from its k-point to the true top, and the gap of 1.6 eV is DD-RSH-CAM's by our DFT code. DD-RSH-CAM's share of exact exchange falls from 100% at short range to 9% at long range, which is the inverse of the crystal's electronic permittivity, and is half way between at 0.4 Å.", "At a charge of 0 it was run only without spin, between two states that have spin. So a lower state there may have been missed, and the level that skips it isn't settled.", "As the Fermi level rises through the gap, the defect's charge seems to go from +2 to +1, then −1, then −2. (+2/+1) lies 0.09 eV above the valence-band top and 1.53 eV below the conduction-band bottom. (+1/−1) isn't settled, and came out 0.56 eV above the valence-band top and 1.07 eV below the conduction-band bottom. It takes more than one electron at once, but there the charge 0 lies 0.06 eV higher, so near that a negative U isn't shown. (−1/−2) lies 1.29 eV above the valence-band top and 0.33 eV below the conduction-band bottom.", "Counting from the valence-band top, the study from r²SCAN+rVV10's energies, in HSE06's gap of 1.6 eV, has (+1/0) at 0.21 eV; (0/−1) at 0.51 eV; (−1/−2) at 1.04 eV. That puts (+1/0) 1.36 eV, (0/−1) 1.06 eV and (−1/−2) 0.53 eV below HSE06's conduction-band bottom.", "At a charge of −1, with one unpaired electron and 68% of the atoms' spin on two Se, its 2 nearest Se (at first 2.39 Å away) move about 0.3 Å inwards. At a charge of +1, with one unpaired electron and 55% of the atoms' spin on one Se, its 2 nearest Se (at first 2.39 Å away) move by up to 0.7 Å outwards and 0.1 Å inwards. At a charge of −2, its 2 nearest Se (at first 2.39 Å away) move by 0.4 to 0.8 Å inwards. At a charge of +2, its 2 nearest Se (at first 2.39 Å away) move about 0.7 Å outwards.", "At a charge of +2, DD-RSH-CAM leaves a force of 0.7 eV/Å, net of any in the perfect cell, on an atom, so that state might gain up to some tenths of an eV by relaxing.", "That near the valence-band top, and at so high a charge, (+2/+1) may not lie in the gap at all, given the error of the correction for the cell's size.", "The remark that a lower form exists rests on a run at a charge of −4, beyond the charges that were calculated here. So a further charge may be stable, but that doesn't show a lower form at any of these.", "The remaining notes are on the crystal's structure and ground state.", "At its size, the gap in r²SCAN+rVV10 is typically 20 to 40% too narrow, by our tests, and can be under half the real one."]}, "run_times": {"this_property": ["Our DFT code, r²SCAN DFPT permittivity and Born charges with their ground state (3 atoms, 288 k-points, 12×12×12 k-mesh for the density and further k-points of its own for the field's response): 95 s on 4 vCPUs (AMD EPYC).", "Our DFT code, RPA@r²SCAN dielectric matrix at one q-point with its ground state (3 atoms, 9 k-points, 724 empty bands, 150 eV screening cutoff): 13 s on 4 vCPUs (AMD EPYC).", "Our DFT code, DD-RSH-CAM single point (3 atoms, 243 k-points): 28 s on 16 vCPUs (AMD EPYC).", "Our DFT code, DD-RSH-CAM's screened stand-in single point with band energies (3 atoms, 243 k-points, bands at 5 k-points): 47 s on 16 vCPUs (AMD EPYC).", "Our DFT code, r²SCAN single point, 2 runs (3 atoms): 6 s (135 k-points) and 7 s (486 k-points) on 4 vCPUs (AMD EPYC).", "Our DFT code, r²SCAN single point with band energies, 6 runs (3 atoms): from 5 s (135 k-points, bands at 32 k-points) to 8 s (135 k-points, bands at 106 k-points) on 4 vCPUs (AMD EPYC), summing to 39 s.", "Our DFT code, HSE06 single point with band energies (3 atoms, 243 k-points, bands at 5 k-points): 43 s on 16 vCPUs (AMD EPYC).", "Our DFT code, r²SCAN DFPT Γ-point phonons, permittivity and Born charges with their ground state (3 atoms, 288 k-points, 12×12×12 k-mesh for the density and further k-points of its own for the field's response): 79 s on 4 vCPUs (AMD EPYC).", "pydefect, finite-size charge corrections, 20 runs: 2 to 4 s each on 4 vCPUs, summing to 51 s.", "Its runs, timed or not, include those on the perfect crystal, and the semilocal search for the defect's structures."]}}